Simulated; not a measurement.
{"formula": "PdPtAl2", "space_group": "P2_1", "property": "relaxed structure and formation energy", "method": {"name": "r²SCAN", "program": "our DFT code", "known_error": "On alloys and other crystals with few anions or none in our tests, it missed measured formation enthalpies by 0.05 eV per atom and volumes by 1.5% on average. Its competing phases and elements may have used any of our builds. Put on one zero, their energies agreed within 0.13 meV per atom in nine of ten, but about one magnetic run in fifty ended in another state."}, "notes": ["A learned potential took the relaxation's first steps, and DFT finished it. No distortion of lower symmetry was looked for, except any that an order of spins or orbitals brings, so the crystal may be unstable against one.", "The values with spin–orbit coupling rest on a further run, with no atom moved. All the others leave it out. In our tests on six compounds, our DFT code and VASP differed by 0.01 eV per atom on average in the coupling's effect on the formation energy.", "The hull is built from a list of measured and predicted phases of these elements, in the same method. Most of those were relaxed by a learned potential and then loosely by DFT, which in a few left the potential's cell as it was.", "In our tests the cohesive energies of 22 transition metals missed by 0.4 eV per atom on average, and a compound carries its elements' errors in proportion.", "The states at the Fermi level are averaged over about 0.1 eV.", "A label such as Al1 counts that element's sites, in the structure's order.", "The formation energy is relative to fcc Pd (ferromagnetic in r²SCAN, unlike the real metal; the moments lower that metal by about 10 meV per Pd atom), fcc Pt and fcc Al.", "Our list of phases has no other structure of this formula, so none was compared."], "values": {"formation_energy_eV_per_atom": -1.033, "energy_above_hull_meV_per_atom": 0, "cohesive_energy_eV_per_atom": 5.27, "band_gap_eV": 0.0, "states_at_fermi_level_per_eV_per_atom": 0.2, "unenhanced_sommerfeld_coefficient_mJ_per_K2_per_mol_of_atoms": 0.47, "density_g_per_cm3": 10.22, "volume_Å3_per_atom": 14.43, "magnetic_order": "none", "formation_energy_with_spin_orbit_eV_per_atom": -1.018, "band_gap_with_spin_orbit_eV": 0.0, "states_at_fermi_level_with_spin_orbit_per_eV_per_atom": 0.19, "dimensions_of_bonding": 3, "is_polar": true, "nearest_neighbours_Å": {"Pd–Al": 2.57, "Pt–Al": 2.57}, "neighbours": {"Pd": "7 Al at 2.57 to 2.65 Å, 2 Pd at 2.98 Å and 4 Pt (1 at 2.99, 2 at 3.00 and 1 at 3.02 Å)", "Pt": "7 Al at 2.57 to 2.64 Å, 4 Pd (1 at 2.99, 2 at 3.00 and 1 at 3.02 Å) and 2 Pt at 3.02 Å", "Al1": "3 Pt (1 at 2.57, 1 at 2.58 and 1 at 2.64 Å), 4 Pd (1 at 2.57, 1 at 2.58 and 2 at 2.65 Å) and 6 Al (1 at 3.00, 1 at 3.01 and 4 at 3.02 Å)", "Al2": "3 Pd (2 at 2.59 and 1 at 2.64 Å), 4 Pt at 2.59 to 2.63 Å and 6 Al (3 at 3.00, 1 at 3.01 and 2 at 3.02 Å)"}, "lowest_mixture_of_other_formulas": [{"formula": "Pd3PtAl4", "space_group": "R3", "share_of_atoms": 0.5, "formation_energy_eV_per_atom": -0.984, "structure_is_from": "OQMD"}, {"formula": "PdPt3Al4", "space_group": "R3", "share_of_atoms": 0.5, "formation_energy_eV_per_atom": -1.076, "structure_is_from": "OQMD"}], "energy_above_that_mixture_meV_per_atom": -4}, "structure": {"cell": {"a": 4.871, "b": 4.868, "c": 4.87, "beta": 90.5}, "sites": [["Pd", "2a", 0.0977, 0, 0.1489], ["Pt", "2a", 0.3972, 0.1992, 0.6521], ["Al", "2a", 0.096, 0.5073, 0.3444], ["Al", "2a", 0.407, 0.6951, 0.8447]], "relaxed_in": "r²SCAN", "before_relaxation": {"source": "a calculated one from the Open Quantum Materials Database", "space_group": "P2_1", "cell": {"a": 4.905, "b": 4.903, "c": 4.908, "beta": 90.41}, "sites": [["Pd", "2a", 0.0977, 0, 0.1492], ["Pt", "2a", 0.3978, 0.1992, 0.6521], ["Al", "2a", 0.0955, 0.507, 0.3445], ["Al", "2a", 0.407, 0.6952, 0.8444]]}}, "notes_on_the_results": {"notes": ["The relaxed crystal is itself among the listed phases, one from OQMD.", "No lower state came from starting with parallel spins.", "Its electrons could fill whole bands, but these overlap the next by at least 1.27 eV."]}, "run_times": {"relaxation_and_ground_state": ["The learned potential PET-MAD, first guess at the structure, which DFT may not use (8 atoms): 14 s on 4 vCPUs (AMD EPYC).", "Our DFT code, r²SCAN single point, 4 runs (8 atoms): from 12 s (250 k-points, light settings) to 18 s (250 k-points, spin-polarised, light settings) on 4 vCPUs (AMD EPYC), summing to 61 s.", "Our DFT code, r²SCAN single point (8 atoms, 700 k-points): 15 s on 16 vCPUs (AMD EPYC).", "Our DFT code, r²SCAN relaxation, 2 runs (8 atoms, 4 steps): 12 s (320 k-points) and 18 s (700 k-points) on 16 vCPUs (AMD EPYC).", "Our DFT code, r²SCAN single point with band energies (8 atoms, 360 k-points, bands at 524 k-points): 12 s on 16 vCPUs (AMD EPYC).", "Our DFT code, r²SCAN single point with density of states (8 atoms, 192 k-points, 1,536-point k-mesh for the density of states): 11 s on 16 vCPUs (AMD EPYC).", "Our DFT code, r²SCAN+SOC single point with density of states (8 atoms, 192 k-points, 1,536-point k-mesh for the density of states): 39 s on 16 vCPUs (AMD EPYC).", "Together these used 34 vCPU-minutes."]}}